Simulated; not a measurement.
{"formula": "Cu3AsS4", "space_group": "Pmn2_1", "property": "point defect", "of": {"defect": "Cu on As's site"}, "method": {"name": "DD-RSH-CAM supercell at one k-point, with the atoms held where r²SCAN left them after a search in PBEsol, and corrected for its size", "program": "VASP 6.6.1, with our DFT code for the band gap and the permittivities, and pydefect 0.10.1 for the correction", "known_error": "This sort of defect wasn't checked systematically, but donors' levels deeper than 0.1 eV were 0.4 eV from measured ones on average, and anion vacancies' 0.2 eV."}, "notes": ["Those differ slightly, which adds to the error of any difference between the runs, and can by itself fail a check.", "Where Cu has a partly filled d or f shell, its levels are less sure, since its structures and spins are r²SCAN's, and a hybrid too can misplace such a shell.", "Only the nearest neighbours are listed, so longer bonds may be left out.", "The remaining notes are on the crystal's structure and ground state.", "r²SCAN puts Cu's and Ag's filled d levels too high, so such a compound's gap is typically 0.6 to 1.1 eV too narrow, and can close."], "caution": "Some of these results are doubtful; see the notes after them.", "structure": {"cell": {"a": 7.373, "b": 6.407, "c": 6.127}, "sites": [["Cu", "2a", 0, 0.1595, 0], ["Cu", "4b", 0.2494, 0.3285, 0.5047], ["As", "2a", 0, 0.83, 0.498], ["S", "2a", 0, 0.1575, 0.3719], ["S", "2a", 0, 0.8268, 0.8646], ["S", "4b", 0.2489, 0.6626, 0.3747]], "relaxed_in": "r²SCAN", "starting_structure": "a measured one from the Crystallography Open Database"}, "values": {"host_band_gap_eV": 1.13, "stable_charges": null, "transition_levels": [{"charges": "0/-1", "above_valence_band_eV": null, "below_conduction_band_eV": null}, {"charges": "-1/-2", "above_valence_band_eV": null, "below_conduction_band_eV": null}]}, "ground_state": {"method": "r²SCAN", "program": "our DFT code", "energy_above_hull_meV_per_atom": 24, "magnetic_order": "none"}, "notes_on_the_results": {"notes": ["Charges from −2 to −4 were calculated, in a supercell of 64 atoms whose images lie 11.5 Å apart. There, at one mean-value k-point, away from Γ, VASP relaxed six defect structures with PBEsol, and then, with r²SCAN, the best at each charge that the defect held. A relaxation stops, often at its first step in the second functional, once it is predicted to gain under 4 meV more in the first or 8 meV in the second, and that gain is counted. One that runs out of steps may have up to 50 meV left. The size correction (after Kumagai and Oba) uses a static permittivity of 13.2 to 14.4 by axis, from our DFT code's perturbation theory with r²SCAN. That functional gives this crystal a direct gap of only 0.16 eV, so the permittivity is a rough one, from a coarse k-mesh that avoids the points of high symmetry.", "VASP then ran DD-RSH-CAM on one of the defect's structures and on the perfect cell, with the atoms held. Those are the states that were stable in r²SCAN or might become so, and the hybrid hasn't tested any other charge. The valence-band top is the perfect cell's highest level, moved by r²SCAN's step from its k-point to the true top, and the gap of 1.1 eV is DD-RSH-CAM's by our DFT code. DD-RSH-CAM's share of exact exchange falls from 100% at short range to 7% at long range, which is the inverse of the crystal's electronic permittivity, and is half way between at 0.4 Å. In our tests DD-RSH-CAM gives Cu₂O its measured gap, but makes those of CuCl, CuBr and CuI 0.5 to 0.8 eV too wide.", "As the Fermi level rises through the gap, the defect's charge seems to go from 0 to −1, then −2. (0/−1) isn't settled: at a charge of 0, a further hole may well be held like the one before it, but this method can't show by how much. (−1/−2) isn't settled: at a charge of −1, not every starting structure settled in the search for a distortion that traps its hole. It isn't known whether the defect can turn positive.", "Counting from the valence-band top, the study from r²SCAN's energies, in HSE06's gap of 0.9 eV, has (0/−1) not settled; (−1/−2) not settled. Not all of that study's levels are settled.", "At a charge of −2, it has 4 S at 2.23 to 2.26 Å, where As had 4 S at 2.25 Å.", "At a charge of −2, DD-RSH-CAM leaves a force of 1.0 eV/Å, net of any in the perfect cell, on an atom, so that state might gain up to some tenths of an eV by relaxing.", "Another form of this crystal is 2 meV per atom lower, so this one may be unstable to a distortion that this supercell can't hold."]}, "run_times": {"this_property": ["Our DFT code, r²SCAN DFPT permittivity and Born charges with their ground state (16 atoms, 150 k-points, 891-point k-mesh for the density and further k-points of its own for the field's response): 5.5 min on 16 vCPUs (Intel Xeon).", "Our DFT code, RPA@r²SCAN dielectric matrix at one q-point with its ground state (16 atoms, 2 k-points, 1,207 empty bands, 150 eV screening cutoff): 19 s on 16 vCPUs (AMD EPYC).", "Our DFT code, DD-RSH-CAM single point (16 atoms, 54 k-points): 98 s on 16 vCPUs (AMD EPYC).", "Our DFT code, DD-RSH-CAM's screened stand-in single point with band energies (16 atoms, 54 k-points, bands at 2 k-points): 2.4 min on 16 vCPUs (AMD EPYC).", "Our DFT code, r²SCAN single point (16 atoms, 36 k-points): 14 s on 4 vCPUs (AMD EPYC).", "Our DFT code, HSE06 single point with band energies, 2 runs (16 atoms, 54 k-points): 2.5 min (bands at 2 k-points) and 2.8 min (bands at 4 k-points) on 16 vCPUs (AMD EPYC).", "Our DFT code, HSE06 single point (16 atoms, 54 k-points): 87 s on 16 vCPUs (AMD EPYC).", "Our DFT code, r²SCAN single point with band energies (16 atoms, 64 k-points, bands at 4 k-points): 14 s on 4 vCPUs (AMD EPYC).", "Our DFT code, r²SCAN DFPT permittivity and Born charges with their ground state (16 atoms, 36 k-points): 4.2 min on 16 vCPUs (AMD EPYC).", "Our DFT code, r²SCAN DFPT Γ-point phonons with their ground state (16 atoms, 36 k-points): 45 min on 16 vCPUs (AMD EPYC).", "pydefect, finite-size charge corrections, 8 runs: 2 to 3 s each on 4 vCPUs, summing to 20 s.", "Its runs, timed or not, include those on the perfect crystal, and the semilocal search for the defect's structures."]}}